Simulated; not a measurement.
{"formula": "SnRuIrO6", "space_group": "P4_2nm", "property": "a calculation that gave no result", "of": {"calculation": "a fit to the energies of spin orders", "settings": {"transition": "Curie"}}, "method": {"name": "a fit to the energies of spin orders, for the crystal as relaxed in r²SCAN", "program": "The DFT code for the ground state"}, "notes": ["The remaining notes are on the crystal's structure and ground state.", "The magnetic orders were compared without spin–orbit coupling, which is strong on Ru and Ir, and can change which is lowest.", "r²SCAN can choose the wrong magnetic order, or give one to a crystal that really has none."], "caution": "The crystal's structure or ground state is in some doubt; see the notes after the results.", "structure": {"cell": {"a": 4.582, "c": 9.546}, "sites": [["Sn", "2a", 0, 0, 0], ["Ru", "2a", 0, 0, 0.3319], ["Ir", "2a", 0, 0, 0.6683], ["O", "4c", 0.1855, 0.1855, 0.4994], ["O", "4c", 0.1971, 0.1971, 0.1702], ["O", "4c", 0.1971, 0.1971, 0.8305]], "relaxed_in": "r²SCAN", "starting_structure": "a calculated one from the Alexandria database"}, "ground_state": {"method": "r²SCAN", "program": "dft", "energy_above_hull_meV_per_atom": 66, "magnetic_order": "ferrimagnetic", "kind_of_order_is_decided_in_this_method": false}, "notes_on_the_results": {"notes": ["The calculation in r²SCAN gave no ordering temperature. The couplings were to be fitted to the energies of collinear orders. 12 runs were made, in cells of up to 36 atoms, of which 8 are left out, for moments that changed their sizes or directions. The k-meshes have 75 to 100 points. That leaves too few to fix the couplings, so there are no values. Spins that turn over or change size with their order don't follow a Heisenberg model.", "The remaining notes are on the crystal's structure and ground state.", "The magnetic order is undecided, since the lowest states are too close to rank with confidence.", "Without a U, the gap in r²SCAN of a compound with moments on an open d shell can be several times too narrow."]}, "run_times": {"this_calculation": ["r²SCAN single point, 4 runs (18 atoms, 100 k-points, spin-polarised): 25 to 37 s each on 4 vCPUs (Intel Xeon), summing to 2.0 min.", "r²SCAN single point, 8 runs (36 atoms, 75 k-points, spin-polarised): 15 s to 1.8 min each on 16 vCPUs, summing to 5.6 min.", "Together these used 98 vCPU-minutes."]}}